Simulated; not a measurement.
{"material": "amorphous Y₀.₈Al₀.₂O₁.₅ on GaN", "family": "amorphous insulators on GaN and silicon carbide", "design": {"channel": "GaN", "host": "Y", "guest": "Al", "share": 0.2, "nitrogen": 0}, "what": "one periodic stack of amorphous Y₀.₈Al₀.₂O₁.₅ and GaN(0001), with two interfaces", "formula": "Al9Ga120Y35H18N120O75", "method": "Quenched from the melt with the learned potential PET-MAD, and partly relaxed in r²SCAN with the channel's inner planes held. The barriers use this stack's line-up, HSE06 edges for the channel, and dielectric-dependent PBE0 edges for the vibrating glass. The channel is two mirrored halves, whose backs are capped with hydrogen and face each other across a gap.", "check_against_measurements": {"summary": "Barriers for holes were compared with 18 photoemission values from three groups, mostly of simple oxides on GaN. A change of insulator within one group's values was 0.63 eV off, against 1.03 eV for predicting no change, but among the metal oxides alone it was hardly better than predicting no change. Barriers for electrons failed the same check (1.6 eV off, no better than no change), and oxynitrides, the interface's own dipole and the other properties are unchecked.", "properties": {"barrier for holes": {"bar": "missed, with an error in a change of 0.63 eV, where 0.5 was allowed and predicting no change gives 1.03", "least_change_taken_as_resolved": "0.65 eV"}}, "failed": {"barrier for electrons": "an error in a change of 1.63 eV, against a bar of 0.50 and 1.60 for predicting no change"}}, "known_limit": "Against 12 measured cases on GaN and SiC, ten of this method's conduction edges were within about 0.8 eV, as often high as low. MgO's was about 3 eV too low, and that of an oxide of Al and Ti 1.5 eV too high. So a change in the barrier for electrons between insulators was no better than predicting none.", "caveats": ["By our own rule, a cell is partly crystallised if its cations' strongest Bragg peak is over half a perfect crystal's. Glassy ones have 0.15 to 0.4 of it, and some lie between.", "The hybrid's gaps of these glasses can miss those of real films by about 2 eV either way. Silica's is 9.9 eV against a measured 8.9 (Afanas'ev and Stesmans, 2000), and MgO's barriers on GaN are 2.3 eV for holes and 0.1 for electrons, against a measured 1.2 and 2.8 (Supardan and colleagues, 2019)."], "quench_ps": 13.8, "partly_crystallised": false, "strongest_bragg_peak_of_the_cations": 0.4, "barriers_ev": {"electrons": 1.615, "holes": 1.322}, "r2scan_gap_at_one_k_point_ev": 2.225, "largest_force_left_ev_angstrom": 0.063, "structure_from_learned_potential": {"lattice_angstrom": [[9.567, 5.524, 0.0], [-9.567, 5.524, 0.0], [0.0, 0.0, 47.905]], "sites_fractional": [["Ga", 0.0064, 0.5091, 0.5869], ["Ga", 0.1692, 0.835, 0.5853], ["Ga", 0.0034, 0.0013, 0.5862], ["Ga", 0.1703, 0.3337, 0.5874], ["Ga", 0.3341, 0.6702, 0.5869], ["Ga", 0.3314, 0.1611, 0.5841], ["Ga", 0.4997, 0.5005, 0.5864], ["Ga", 0.6702, 0.8376, 0.5875], ["Ga", 0.5018, 1.0, 0.5848], ["Ga", 0.6684, 0.3386, 0.5846], ["Ga", 0.8328, 0.6678, 0.5823], ["Ga", 0.8376, 0.1724, 0.5861], ["N", 0.1701, 0.6707, 0.5718], ["N", 0.3353, 0.9978, 0.5712], ["N", 0.1675, 0.168, 0.5722], ["N", 0.3346, 0.5024, 0.5736], ["N", 0.503, 0.8342, 0.5726], ["N", 0.4983, 0.3331, 0.5722], ["N", 0.6637, 0.6685, 0.5722], ["N", 0.8364, 0.004, 0.5729], ["N", 0.6688, 0.1699, 0.5728], ["N", 0.8375, 0.5012, 0.5716], ["N", 0.0029, 0.8349, 0.5719], ["N", 0.0054, 0.3394, 0.5735], ["Ga", 0.1672, 0.6671, 0.5315], ["Ga", 0.3335, 0.9993, 0.5309], ["Ga", 0.1663, 0.1671, 0.5316], ["Ga", 0.3333, 0.5003, 0.5323], ["Ga", 0.5004, 0.8329, 0.5319], ["Ga", 0.4997, 0.3336, 0.5314], ["Ga", 0.6652, 0.6671, 0.5315], ["Ga", 0.8335, 0.0002, 0.5321], ["Ga", 0.6671, 0.1669, 0.5316], ["Ga", 0.8346, 0.4997, 0.5311], ["Ga", 0.0012, 0.8343, 0.5312], ["Ga", 0.0012, 0.3345, 0.5323], ["N", 0.0, 0.5, 0.5181], ["N", 0.1667, 0.8333, 0.5181], ["N", 0.0, 0.0, 0.5181], ["N", 0.1667, 0.3333, 0.5181], ["N", 0.3333, 0.6667, 0.5181], ["N", 0.3333, 0.1667, 0.5181], ["N", 0.5, 0.5, 0.5181], ["N", 0.6667, 0.8333, 0.5181], ["N", 0.5, 0.0, 0.5181], ["N", 0.6667, 0.3333, 0.5181], ["N", 0.8333, 0.6667, 0.5181], ["N", 0.8333, 0.1667, 0.5181], ["Ga", 0.0, 0.5, 0.4773], ["Ga", 0.1667, 0.8333, 0.4773], ["Ga", 0.0, 0.0, 0.4773], ["Ga", 0.1667, 0.3333, 0.4773], ["Ga", 0.3333, 0.6667, 0.4773], ["Ga", 0.3333, 0.1667, 0.4773], ["Ga", 0.5, 0.5, 0.4773], ["Ga", 0.6667, 0.8333, 0.4773], ["Ga", 0.5, 0.0, 0.4773], ["Ga", 0.6667, 0.3333, 0.4773], ["Ga", 0.8333, 0.6667, 0.4773], ["Ga", 0.8333, 0.1667, 0.4773], ["N", 0.1667, 0.6667, 0.4639], ["N", 0.3333, 1.0, 0.4639], ["N", 0.1667, 0.1667, 0.4639], ["N", 0.3333, 0.5, 0.4639], ["N", 0.5, 0.8333, 0.4639], ["N", 0.5, 0.3333, 0.4639], ["N", 0.6667, 0.6667, 0.4639], ["N", 0.8333, 1.0, 0.4639], ["N", 0.6667, 0.1667, 0.4639], ["N", 0.8333, 0.5, 0.4639], ["N", 0.0, 0.8333, 0.4639], ["N", 1.0, 0.3333, 0.4639], ["Ga", 0.1667, 0.6667, 0.423], ["Ga", 0.3333, 1.0, 0.423], ["Ga", 0.1667, 0.1667, 0.423], ["Ga", 0.3333, 0.5, 0.423], ["Ga", 0.5, 0.8333, 0.423], ["Ga", 0.5, 0.3333, 0.423], ["Ga", 0.6667, 0.6667, 0.423], ["Ga", 0.8333, 1.0, 0.423], ["Ga", 0.6667, 0.1667, 0.423], ["Ga", 0.8333, 0.5, 0.423], ["Ga", 0.0, 0.8333, 0.423], ["Ga", 1.0, 0.3333, 0.423], ["N", 0.0, 0.5, 0.4097], ["N", 0.1667, 0.8333, 0.4097], ["N", 0.0, 0.0, 0.4097], ["N", 0.1667, 0.3333, 0.4097], ["N", 0.3333, 0.6667, 0.4097], ["N", 0.3333, 0.1667, 0.4097], ["N", 0.5, 0.5, 0.4097], ["N", 0.6667, 0.8333, 0.4097], ["N", 0.5, 0.0, 0.4097], ["N", 0.6667, 0.3333, 0.4097], ["N", 0.8333, 0.6667, 0.4097], ["N", 0.8333, 0.1667, 0.4097], ["Ga", 0.0, 0.5, 0.3688], ["Ga", 0.1667, 0.8333, 0.3688], ["Ga", 0.0, 0.0, 0.3688], ["Ga", 0.1667, 0.3333, 0.3688], ["Ga", 0.3333, 0.6667, 0.3688], ["Ga", 0.3333, 0.1667, 0.3688], ["Ga", 0.5, 0.5, 0.3688], ["Ga", 0.6667, 0.8333, 0.3688], ["Ga", 0.5, 0.0, 0.3688], ["Ga", 0.6667, 0.3333, 0.3688], ["Ga", 0.8333, 0.6667, 0.3688], ["Ga", 0.8333, 0.1667, 0.3688], ["N", 0.1667, 0.6667, 0.3555], ["N", 0.3333, 1.0, 0.3555], ["N", 0.1667, 0.1667, 0.3555], ["N", 0.3333, 0.5, 0.3555], ["N", 0.5, 0.8333, 0.3555], ["N", 0.5, 0.3333, 0.3555], ["N", 0.6667, 0.6667, 0.3555], ["N", 0.8333, 1.0, 0.3555], ["N", 0.6667, 0.1667, 0.3555], ["N", 0.8333, 0.5, 0.3555], ["N", 0.0, 0.8333, 0.3555], ["N", 1.0, 0.3333, 0.3555], ["H", 0.3333, 1.0, 0.3342], ["H", 0.1667, 0.1667, 0.3342], ["H", 0.3333, 0.5, 0.3342], ["H", 0.5, 0.8333, 0.3342], ["H", 0.6667, 0.6667, 0.3342], ["H", 0.6667, 0.1667, 0.3342], ["H", 0.8333, 0.5, 0.3342], ["H", 0.0, 0.8333, 0.3342], ["H", 1.0, 0.3333, 0.3342], ["Ga", 0.0002, 0.5001, 0.0073], ["Ga", 0.1701, 0.8353, 0.0005], ["Ga", 0.0054, 0.0016, 0.9988], ["Ga", 0.1689, 0.3333, 0.0012], ["Ga", 0.3363, 0.6673, 0.0035], ["Ga", 0.3467, 0.1743, 0.9933], ["Ga", 0.5002, 0.5003, 0.0001], ["Ga", 0.6686, 0.8337, 0.9983], ["Ga", 0.4982, 0.9973, 0.9998], ["Ga", 0.6711, 0.3342, 0.9988], ["Ga", 0.8386, 0.6693, 0.9999], ["Ga", 0.8337, 0.1664, 0.9994], ["N", 0.1677, 0.6676, 0.0148], ["N", 0.3353, 0.0043, 0.0123], ["N", 0.1747, 0.1681, 0.0116], ["N", 0.3339, 0.4992, 0.0147], ["N", 0.5038, 0.8339, 0.0141], ["N", 0.5055, 0.3367, 0.0125], ["N", 0.6693, 0.6676, 0.0127], ["N", 0.837, 0.9999, 0.0126], ["N", 0.6663, 0.1639, 0.0129], ["N", 0.8356, 0.503, 0.0144], ["N", 0.0044, 0.8358, 0.0133], ["N", 0.0001, 0.3324, 0.0138], ["Ga", 0.1679, 0.6685, 0.0556], ["Ga", 0.3343, 0.0023, 0.0532], ["Ga", 0.1689, 0.1659, 0.0529], ["Ga", 0.3339, 0.4994, 0.0549], ["Ga", 0.502, 0.8347, 0.0545], ["Ga", 0.4997, 0.3328, 0.0532], ["Ga", 0.6667, 0.667, 0.0536], ["Ga", 0.8339, 0.9993, 0.0535], ["Ga", 0.6665, 0.1662, 0.0537], ["Ga", 0.8313, 0.5002, 0.055], ["Ga", 0.0005, 0.834, 0.054], ["Ga", 0.9998, 0.3312, 0.0551], ["N", 0.0, 0.5, 0.0676], ["N", 0.1667, 0.8333, 0.0676], ["N", 0.0, 0.0, 0.0676], ["N", 0.1667, 0.3333, 0.0676], ["N", 0.3333, 0.6667, 0.0676], ["N", 0.3333, 0.1667, 0.0676], ["N", 0.5, 0.5, 0.0676], ["N", 0.6667, 0.8333, 0.0676], ["N", 0.5, 0.0, 0.0676], ["N", 0.6667, 0.3333, 0.0676], ["N", 0.8333, 0.6667, 0.0676], ["N", 0.8333, 0.1667, 0.0676], ["Ga", 0.0, 0.5, 0.1084], ["Ga", 0.1667, 0.8333, 0.1084], ["Ga", 0.0, 0.0, 0.1084], ["Ga", 0.1667, 0.3333, 0.1084], ["Ga", 0.3333, 0.6667, 0.1084], ["Ga", 0.3333, 0.1667, 0.1084], ["Ga", 0.5, 0.5, 0.1084], ["Ga", 0.6667, 0.8333, 0.1084], ["Ga", 0.5, 0.0, 0.1084], ["Ga", 0.6667, 0.3333, 0.1084], ["Ga", 0.8333, 0.6667, 0.1084], ["Ga", 0.8333, 0.1667, 0.1084], ["N", 0.1667, 0.6667, 0.1218], ["N", 0.3333, 1.0, 0.1218], ["N", 0.1667, 0.1667, 0.1218], ["N", 0.3333, 0.5, 0.1218], ["N", 0.5, 0.8333, 0.1218], ["N", 0.5, 0.3333, 0.1218], ["N", 0.6667, 0.6667, 0.1218], ["N", 0.8333, 1.0, 0.1218], ["N", 0.6667, 0.1667, 0.1218], ["N", 0.8333, 0.5, 0.1218], ["N", 0.0, 0.8333, 0.1218], ["N", 1.0, 0.3333, 0.1218], ["Ga", 0.1667, 0.6667, 0.1626], ["Ga", 0.3333, 1.0, 0.1626], ["Ga", 0.1667, 0.1667, 0.1626], ["Ga", 0.3333, 0.5, 0.1626], ["Ga", 0.5, 0.8333, 0.1626], ["Ga", 0.5, 0.3333, 0.1626], ["Ga", 0.6667, 0.6667, 0.1626], ["Ga", 0.8333, 1.0, 0.1626], ["Ga", 0.6667, 0.1667, 0.1626], ["Ga", 0.8333, 0.5, 0.1626], ["Ga", 0.0, 0.8333, 0.1626], ["Ga", 1.0, 0.3333, 0.1626], ["N", 0.0, 0.5, 0.176], ["N", 0.1667, 0.8333, 0.176], ["N", 0.0, 0.0, 0.176], ["N", 0.1667, 0.3333, 0.176], ["N", 0.3333, 0.6667, 0.176], ["N", 0.3333, 0.1667, 0.176], ["N", 0.5, 0.5, 0.176], ["N", 0.6667, 0.8333, 0.176], ["N", 0.5, 0.0, 0.176], ["N", 0.6667, 0.3333, 0.176], ["N", 0.8333, 0.6667, 0.176], ["N", 0.8333, 0.1667, 0.176], ["Ga", 0.0, 0.5, 0.2169], ["Ga", 0.1667, 0.8333, 0.2169], ["Ga", 0.0, 0.0, 0.2169], ["Ga", 0.1667, 0.3333, 0.2169], ["Ga", 0.3333, 0.6667, 0.2169], ["Ga", 0.3333, 0.1667, 0.2169], ["Ga", 0.5, 0.5, 0.2169], ["Ga", 0.6667, 0.8333, 0.2169], ["Ga", 0.5, 0.0, 0.2169], ["Ga", 0.6667, 0.3333, 0.2169], ["Ga", 0.8333, 0.6667, 0.2169], ["Ga", 0.8333, 0.1667, 0.2169], ["N", 0.1667, 0.6667, 0.2302], ["N", 0.3333, 1.0, 0.2302], ["N", 0.1667, 0.1667, 0.2302], ["N", 0.3333, 0.5, 0.2302], ["N", 0.5, 0.8333, 0.2302], ["N", 0.5, 0.3333, 0.2302], ["N", 0.6667, 0.6667, 0.2302], ["N", 0.8333, 1.0, 0.2302], ["N", 0.6667, 0.1667, 0.2302], ["N", 0.8333, 0.5, 0.2302], ["N", 0.0, 0.8333, 0.2302], ["N", 1.0, 0.3333, 0.2302], ["H", 0.3333, 1.0, 0.2515], ["H", 0.1667, 0.1667, 0.2515], ["H", 0.3333, 0.5, 0.2515], ["H", 0.5, 0.8333, 0.2515], ["H", 0.6667, 0.6667, 0.2515], ["H", 0.6667, 0.1667, 0.2515], ["H", 0.8333, 0.5, 0.2515], ["H", 0.0, 0.8333, 0.2515], ["H", 1.0, 0.3333, 0.2515], ["O", 0.4555, 0.8957, 0.7775], ["O", 0.9756, 0.3914, 0.7973], ["O", 0.3677, 0.7963, 0.8562], ["O", 0.6759, 0.0264, 0.6767], ["O", 0.7056, 0.8409, 0.7424], ["O", 0.4749, 0.6454, 0.8108], ["O", 0.5941, 0.2619, 0.7965], ["O", 0.0259, 0.0071, 0.9599], ["O", 0.1778, 0.8122, 0.9621], ["Y", 0.2498, 0.6085, 0.879], ["Al", 0.9952, 0.5323, 0.8286], ["O", 0.9977, 0.9812, 0.6241], ["Y", 0.6986, 0.7029, 0.8089], ["O", 0.1616, 0.2007, 0.9015], ["O", 0.3038, 0.51, 0.9152], ["Al", 0.3194, 0.5109, 0.9509], ["O", 0.2094, 0.4181, 0.7464], ["Y", 0.5016, 0.8711, 0.8199], ["Y", 0.5029, 0.8187, 0.6536], ["O", 0.3287, 0.6882, 0.6249], ["O", 0.1778, 0.8395, 0.6252], ["O", 0.8772, 0.874, 0.6773], ["Al", 0.1848, 0.0805, 0.8822], ["Y", 0.2231, 0.7815, 0.706], ["Y", 0.9317, 0.691, 0.7631], ["O", 0.5878, 0.1023, 0.9056], ["O", 0.6829, 0.3003, 0.7224], ["O", 0.5346, 0.0817, 0.8454], ["O", 0.7688, 0.1247, 0.751], ["Y", 0.0225, 0.1715, 0.9363], ["O", 0.0153, 0.6662, 0.8552], ["Y", 0.7751, 0.3131, 0.7662], ["O", 0.8119, 0.7493, 0.8467], ["Y", 0.9688, 0.7947, 0.648], ["Y", 0.3154, 0.9752, 0.766], ["O", 0.4137, 0.9856, 0.7223], ["O", 0.2565, 0.9963, 0.8094], ["O", 0.3554, 0.4965, 0.861], ["Y", 0.8196, 0.184, 0.706], ["O", 0.3996, 0.202, 0.9568], ["O", 0.8116, 0.6547, 0.6202], ["O", 0.5075, 0.4818, 0.6258], ["Y", 0.6606, 0.1927, 0.6482], ["O", 0.6641, 0.8317, 0.9596], ["O", 0.3164, 0.6576, 0.9648], ["Y", 0.2332, 0.2677, 0.7691], ["O", 0.478, 0.5218, 0.9621], ["O", 0.5915, 0.4829, 0.9082], ["O", 0.804, 0.4249, 0.8372], ["Y", 0.8556, 0.9528, 0.8678], ["O", 0.9547, 0.4953, 0.7423], ["Al", 0.4155, 0.487, 0.8283], ["O", 0.4426, 0.1468, 0.6664], ["O", 0.9882, 0.2019, 0.6804], ["Y", 0.416, 0.1809, 0.8277], ["O", 0.2935, 0.3277, 0.8129], ["Y", 0.593, 0.2917, 0.9289], ["Y", 0.849, 0.5089, 0.6999], ["Y", 0.3414, 0.2966, 0.6484], ["O", 0.8428, 0.192, 0.6248], ["O", 0.0607, 0.6627, 0.8002], ["O", 0.3348, 0.1688, 0.7492], ["O", 0.3141, 0.1237, 0.6218], ["Y", 0.7145, 0.7298, 0.7033], ["O", 0.7199, 0.3495, 0.9629], ["Y", 0.3888, 0.9651, 0.8842], ["O", 0.4773, 0.9555, 0.9618], ["O", 0.3641, 0.1825, 0.8723], ["O", 0.9146, 0.843, 0.7899], ["O", 0.3115, 0.685, 0.7325], ["Y", 0.141, 0.5587, 0.7662], ["O", 0.8471, 0.1606, 0.9614], ["Y", 0.8361, 0.9931, 0.7757], ["O", 0.8358, 0.032, 0.9084], ["Y", 0.5254, 0.8702, 0.7362], ["O", 0.1418, 0.8045, 0.746], ["O", 0.8085, 0.6392, 0.7268], ["O", 0.751, 0.5465, 0.788], ["Y", 0.0349, 0.3723, 0.6505], ["O", 0.8397, 0.3379, 0.6743], ["Al", 0.3247, 0.8074, 0.9487], ["O", 0.323, 0.8552, 0.6647], ["Al", 0.6819, 0.4227, 0.8137], ["O", 0.1731, 0.3556, 0.9628], ["Al", 0.6744, 0.5134, 0.6372], ["O", 0.8524, 0.76, 0.9058], ["O", 0.6734, 0.8576, 0.6258], ["Y", 0.4608, 0.209, 0.7111], ["O", 0.0919, 0.4703, 0.8479], ["Y", 0.0463, 0.8385, 0.8273], ["O", 0.6714, 0.3621, 0.6233], ["O", 0.4962, 0.0065, 0.6239], ["Al", 0.3451, 0.9981, 0.641], ["Y", 0.7373, 0.2247, 0.8676], ["O", 0.0449, 0.6883, 0.6756], ["O", 0.5083, 0.7117, 0.6933], ["Y", 0.3112, 0.5139, 0.7054], ["Y", 0.0346, 0.846, 0.9351], ["O", 0.7149, 0.9132, 0.8142], ["O", 0.0666, 0.021, 0.8541], ["O", 0.7151, 0.5556, 0.6721], ["O", 0.0342, 0.1604, 0.787], ["Y", 0.8055, 0.5814, 0.8766], ["O", 0.1969, 0.564, 0.6742], ["O", 0.7722, 0.3878, 0.8956], ["O", 0.564, 0.458, 0.8324], ["O", 0.1832, 0.9427, 0.8998], ["O", 0.8755, 0.1499, 0.8521], ["Y", 0.3763, 0.3838, 0.8944], ["Y", 0.0529, 0.2784, 0.8263], ["Y", 0.864, 0.0245, 0.6503], ["O", 0.3724, 0.3534, 0.6925], ["O", 0.1804, 0.3247, 0.6262], ["O", 0.8532, 0.6842, 0.9619], ["Y", 0.6735, 0.0119, 0.9372], ["Al", 0.1841, 0.686, 0.6455], ["O", 0.0393, 0.5438, 0.6251], ["Y", 0.6812, 0.6632, 0.9382], ["O", 0.325, 0.7875, 0.913]]}, "structure_after_r2scan": {"lattice_angstrom": [[9.567, 5.524, 0.0], [-9.567, 5.524, 0.0], [0.0, 0.0, 47.905]], "sites_fractional": [["Ga", 0.0045, 0.5078, 0.5868], ["Ga", 0.1671, 0.8335, 0.5853], ["Ga", 0.0015, 0.0002, 0.5864], ["Ga", 0.1681, 0.3323, 0.5876], ["Ga", 0.332, 0.6689, 0.5868], ["Ga", 0.3297, 0.16, 0.5842], ["Ga", 0.4975, 0.499, 0.5862], ["Ga", 0.6676, 0.8359, 0.5875], ["Ga", 0.4995, 0.9984, 0.5849], ["Ga", 0.6663, 0.337, 0.5846], ["Ga", 0.8305, 0.6661, 0.5825], ["Ga", 0.8353, 0.1709, 0.5862], ["N", 0.1683, 0.6696, 0.5717], ["N", 0.3333, 0.9967, 0.5712], ["N", 0.1657, 0.1668, 0.5723], ["N", 0.3326, 0.5012, 0.5736], ["N", 0.501, 0.8331, 0.5726], ["N", 0.4967, 0.332, 0.5721], ["N", 0.6621, 0.6674, 0.5723], ["N", 0.8344, 0.0027, 0.5731], ["N", 0.6667, 0.1686, 0.5729], ["N", 0.8355, 0.5, 0.5717], ["N", 0.0006, 0.8335, 0.5721], ["N", 0.0034, 0.338, 0.5737], ["Ga", 0.167, 0.6671, 0.5315], ["Ga", 0.3333, 0.9992, 0.531], ["Ga", 0.1661, 0.167, 0.5317], ["Ga", 0.333, 0.5001, 0.5323], ["Ga", 0.5001, 0.8328, 0.532], ["Ga", 0.4994, 0.3334, 0.5315], ["Ga", 0.665, 0.6671, 0.5316], ["Ga", 0.8333, 0.0001, 0.5322], ["Ga", 0.6668, 0.1668, 0.5317], ["Ga", 0.8344, 0.4997, 0.5312], ["Ga", 0.0009, 0.8341, 0.5314], ["Ga", 0.001, 0.3344, 0.5324], ["N", 0.0, 0.5, 0.5181], ["N", 0.1667, 0.8333, 0.5181], ["N", 0.0, 0.0, 0.5181], ["N", 0.1667, 0.3333, 0.5181], ["N", 0.3333, 0.6667, 0.5181], ["N", 0.3333, 0.1667, 0.5181], ["N", 0.5, 0.5, 0.5181], ["N", 0.6667, 0.8333, 0.5181], ["N", 0.5, 0.0, 0.5181], ["N", 0.6667, 0.3333, 0.5181], ["N", 0.8333, 0.6667, 0.5181], ["N", 0.8333, 0.1667, 0.5181], ["Ga", 0.0, 0.5, 0.4773], ["Ga", 0.1667, 0.8333, 0.4773], ["Ga", 0.0, 0.0, 0.4773], ["Ga", 0.1667, 0.3333, 0.4773], ["Ga", 0.3333, 0.6667, 0.4773], ["Ga", 0.3333, 0.1667, 0.4773], ["Ga", 0.5, 0.5, 0.4773], ["Ga", 0.6667, 0.8333, 0.4773], ["Ga", 0.5, 0.0, 0.4773], ["Ga", 0.6667, 0.3333, 0.4773], ["Ga", 0.8333, 0.6667, 0.4773], ["Ga", 0.8333, 0.1667, 0.4773], ["N", 0.1667, 0.6667, 0.4639], ["N", 0.3333, 1.0, 0.4639], ["N", 0.1667, 0.1667, 0.4639], ["N", 0.3333, 0.5, 0.4639], ["N", 0.5, 0.8333, 0.4639], ["N", 0.5, 0.3333, 0.4639], ["N", 0.6667, 0.6667, 0.4639], ["N", 0.8333, 1.0, 0.4639], ["N", 0.6667, 0.1667, 0.4639], ["N", 0.8333, 0.5, 0.4639], ["N", 0.0, 0.8333, 0.4639], ["N", 1.0, 0.3333, 0.4639], ["Ga", 0.1667, 0.6667, 0.423], ["Ga", 0.3333, 1.0, 0.423], ["Ga", 0.1667, 0.1667, 0.423], ["Ga", 0.3333, 0.5, 0.423], ["Ga", 0.5, 0.8333, 0.423], ["Ga", 0.5, 0.3333, 0.423], ["Ga", 0.6667, 0.6667, 0.423], ["Ga", 0.8333, 1.0, 0.423], ["Ga", 0.6667, 0.1667, 0.423], ["Ga", 0.8333, 0.5, 0.423], ["Ga", 0.0, 0.8333, 0.423], ["Ga", 1.0, 0.3333, 0.423], ["N", 0.0, 0.5, 0.4097], ["N", 0.1667, 0.8333, 0.4097], ["N", 0.0, 0.0, 0.4097], ["N", 0.1667, 0.3333, 0.4097], ["N", 0.3333, 0.6667, 0.4097], ["N", 0.3333, 0.1667, 0.4097], ["N", 0.5, 0.5, 0.4097], ["N", 0.6667, 0.8333, 0.4097], ["N", 0.5, 0.0, 0.4097], ["N", 0.6667, 0.3333, 0.4097], ["N", 0.8333, 0.6667, 0.4097], ["N", 0.8333, 0.1667, 0.4097], ["Ga", 0.0, 0.5, 0.3688], ["Ga", 0.1667, 0.8333, 0.3688], ["Ga", 0.0, 0.0, 0.3688], ["Ga", 0.1667, 0.3333, 0.3688], ["Ga", 0.3333, 0.6667, 0.3688], ["Ga", 0.3333, 0.1667, 0.3688], ["Ga", 0.5, 0.5, 0.3688], ["Ga", 0.6667, 0.8333, 0.3688], ["Ga", 0.5, 0.0, 0.3688], ["Ga", 0.6667, 0.3333, 0.3688], ["Ga", 0.8333, 0.6667, 0.3688], ["Ga", 0.8333, 0.1667, 0.3688], ["N", 0.1667, 0.6667, 0.3555], ["N", 0.3333, 1.0, 0.3555], ["N", 0.1667, 0.1667, 0.3555], ["N", 0.3333, 0.5, 0.3555], ["N", 0.5, 0.8333, 0.3555], ["N", 0.5, 0.3333, 0.3555], ["N", 0.6667, 0.6667, 0.3555], ["N", 0.8333, 1.0, 0.3555], ["N", 0.6667, 0.1667, 0.3555], ["N", 0.8333, 0.5, 0.3555], ["N", 0.0, 0.8333, 0.3555], ["N", 1.0, 0.3333, 0.3555], ["H", 0.3333, 1.0, 0.3342], ["H", 0.1667, 0.1667, 0.3342], ["H", 0.3333, 0.5, 0.3342], ["H", 0.5, 0.8333, 0.3342], ["H", 0.6667, 0.6667, 0.3342], ["H", 0.6667, 0.1667, 0.3342], ["H", 0.8333, 0.5, 0.3342], ["H", 0.0, 0.8333, 0.3342], ["H", 1.0, 0.3333, 0.3342], ["Ga", 0.0002, 0.4988, 0.0074], ["Ga", 0.1674, 0.8341, 0.0002], ["Ga", 0.0028, 0.001, 0.9984], ["Ga", 0.1643, 0.3296, 0.0011], ["Ga", 0.3342, 0.6661, 0.0031], ["Ga", 0.344, 0.1688, 0.9941], ["Ga", 0.4923, 0.4954, 0.0003], ["Ga", 0.6663, 0.8266, 0.9973], ["Ga", 0.4963, 0.9956, 0.9989], ["Ga", 0.6665, 0.3431, 0.9983], ["Ga", 0.8413, 0.6704, 0.0016], ["Ga", 0.8265, 0.1613, 0.9978], ["N", 0.1664, 0.6671, 0.0147], ["N", 0.3341, 0.0004, 0.0125], ["N", 0.1727, 0.1664, 0.0116], ["N", 0.3284, 0.4973, 0.0148], ["N", 0.5036, 0.8325, 0.0136], ["N", 0.4985, 0.3336, 0.0132], ["N", 0.666, 0.662, 0.0127], ["N", 0.8326, 0.9976, 0.0119], ["N", 0.6635, 0.169, 0.011], ["N", 0.8356, 0.5011, 0.0148], ["N", 0.0059, 0.8392, 0.0141], ["N", 0.9943, 0.3274, 0.0132], ["Ga", 0.1679, 0.6687, 0.0555], ["Ga", 0.334, 0.0016, 0.0532], ["Ga", 0.1687, 0.1655, 0.0528], ["Ga", 0.3332, 0.4993, 0.0549], ["Ga", 0.5021, 0.8345, 0.054], ["Ga", 0.4987, 0.3324, 0.0534], ["Ga", 0.6659, 0.6663, 0.0536], ["Ga", 0.8332, 0.999, 0.053], ["Ga", 0.6659, 0.1671, 0.0528], ["Ga", 0.8313, 0.4998, 0.0552], ["Ga", 0.0014, 0.8352, 0.0543], ["Ga", 0.9989, 0.3303, 0.0547], ["N", 0.0, 0.5, 0.0676], ["N", 0.1667, 0.8333, 0.0676], ["N", 0.0, 0.0, 0.0676], ["N", 0.1667, 0.3333, 0.0676], ["N", 0.3333, 0.6667, 0.0676], ["N", 0.3333, 0.1667, 0.0676], ["N", 0.5, 0.5, 0.0676], ["N", 0.6667, 0.8333, 0.0676], ["N", 0.5, 0.0, 0.0676], ["N", 0.6667, 0.3333, 0.0676], ["N", 0.8333, 0.6667, 0.0676], ["N", 0.8333, 0.1667, 0.0676], ["Ga", 0.0, 0.5, 0.1084], ["Ga", 0.1667, 0.8333, 0.1084], ["Ga", 0.0, 0.0, 0.1084], ["Ga", 0.1667, 0.3333, 0.1084], ["Ga", 0.3333, 0.6667, 0.1084], ["Ga", 0.3333, 0.1667, 0.1084], ["Ga", 0.5, 0.5, 0.1084], ["Ga", 0.6667, 0.8333, 0.1084], ["Ga", 0.5, 0.0, 0.1084], ["Ga", 0.6667, 0.3333, 0.1084], ["Ga", 0.8333, 0.6667, 0.1084], ["Ga", 0.8333, 0.1667, 0.1084], ["N", 0.1667, 0.6667, 0.1218], ["N", 0.3333, 1.0, 0.1218], ["N", 0.1667, 0.1667, 0.1218], ["N", 0.3333, 0.5, 0.1218], ["N", 0.5, 0.8333, 0.1218], ["N", 0.5, 0.3333, 0.1218], ["N", 0.6667, 0.6667, 0.1218], ["N", 0.8333, 1.0, 0.1218], ["N", 0.6667, 0.1667, 0.1218], ["N", 0.8333, 0.5, 0.1218], ["N", 0.0, 0.8333, 0.1218], ["N", 1.0, 0.3333, 0.1218], ["Ga", 0.1667, 0.6667, 0.1626], ["Ga", 0.3333, 1.0, 0.1626], ["Ga", 0.1667, 0.1667, 0.1626], ["Ga", 0.3333, 0.5, 0.1626], ["Ga", 0.5, 0.8333, 0.1626], ["Ga", 0.5, 0.3333, 0.1626], ["Ga", 0.6667, 0.6667, 0.1626], ["Ga", 0.8333, 1.0, 0.1626], ["Ga", 0.6667, 0.1667, 0.1626], ["Ga", 0.8333, 0.5, 0.1626], ["Ga", 0.0, 0.8333, 0.1626], ["Ga", 1.0, 0.3333, 0.1626], ["N", 0.0, 0.5, 0.176], ["N", 0.1667, 0.8333, 0.176], ["N", 0.0, 0.0, 0.176], ["N", 0.1667, 0.3333, 0.176], ["N", 0.3333, 0.6667, 0.176], ["N", 0.3333, 0.1667, 0.176], ["N", 0.5, 0.5, 0.176], ["N", 0.6667, 0.8333, 0.176], ["N", 0.5, 0.0, 0.176], ["N", 0.6667, 0.3333, 0.176], ["N", 0.8333, 0.6667, 0.176], ["N", 0.8333, 0.1667, 0.176], ["Ga", 0.0, 0.5, 0.2169], ["Ga", 0.1667, 0.8333, 0.2169], ["Ga", 0.0, 0.0, 0.2169], ["Ga", 0.1667, 0.3333, 0.2169], ["Ga", 0.3333, 0.6667, 0.2169], ["Ga", 0.3333, 0.1667, 0.2169], ["Ga", 0.5, 0.5, 0.2169], ["Ga", 0.6667, 0.8333, 0.2169], ["Ga", 0.5, 0.0, 0.2169], ["Ga", 0.6667, 0.3333, 0.2169], ["Ga", 0.8333, 0.6667, 0.2169], ["Ga", 0.8333, 0.1667, 0.2169], ["N", 0.1667, 0.6667, 0.2302], ["N", 0.3333, 1.0, 0.2302], ["N", 0.1667, 0.1667, 0.2302], ["N", 0.3333, 0.5, 0.2302], ["N", 0.5, 0.8333, 0.2302], ["N", 0.5, 0.3333, 0.2302], ["N", 0.6667, 0.6667, 0.2302], ["N", 0.8333, 1.0, 0.2302], ["N", 0.6667, 0.1667, 0.2302], ["N", 0.8333, 0.5, 0.2302], ["N", 0.0, 0.8333, 0.2302], ["N", 1.0, 0.3333, 0.2302], ["H", 0.3333, 1.0, 0.2515], ["H", 0.1667, 0.1667, 0.2515], ["H", 0.3333, 0.5, 0.2515], ["H", 0.5, 0.8333, 0.2515], ["H", 0.6667, 0.6667, 0.2515], ["H", 0.6667, 0.1667, 0.2515], ["H", 0.8333, 0.5, 0.2515], ["H", 0.0, 0.8333, 0.2515], ["H", 1.0, 0.3333, 0.2515], ["O", 0.4451, 0.8823, 0.7774], ["O", 0.961, 0.3829, 0.7964], ["O", 0.3589, 0.7814, 0.8562], ["O", 0.6696, 0.0214, 0.6766], ["O", 0.6944, 0.8309, 0.7423], ["O", 0.4639, 0.6323, 0.8113], ["O", 0.5833, 0.2464, 0.7961], ["O", 0.0184, 0.0121, 0.9596], ["O", 0.1774, 0.8156, 0.9617], ["Y", 0.2381, 0.5927, 0.8784], ["Al", 0.9828, 0.5183, 0.8277], ["O", 0.9926, 0.9791, 0.6244], ["Y", 0.6862, 0.6844, 0.8102], ["O", 0.1496, 0.1816, 0.9025], ["O", 0.2837, 0.4906, 0.9149], ["Al", 0.3059, 0.501, 0.9506], ["O", 0.2023, 0.414, 0.7464], ["Y", 0.4887, 0.8555, 0.82], ["Y", 0.4968, 0.8148, 0.6539], ["O", 0.3243, 0.6859, 0.6248], ["O", 0.1734, 0.8367, 0.6251], ["O", 0.8677, 0.8665, 0.6773], ["Al", 0.1694, 0.0657, 0.881], ["Y", 0.2133, 0.7758, 0.7059], ["Y", 0.9194, 0.6819, 0.7633], ["O", 0.578, 0.082, 0.9048], ["O", 0.674, 0.2902, 0.7219], ["O", 0.5205, 0.0664, 0.8452], ["O", 0.7521, 0.1108, 0.7509], ["Y", 0.0072, 0.1687, 0.9349], ["O", 0.006, 0.65, 0.855], ["Y", 0.7642, 0.3035, 0.766], ["O", 0.8016, 0.7324, 0.8477], ["Y", 0.9643, 0.7922, 0.648], ["Y", 0.3055, 0.9645, 0.7661], ["O", 0.403, 0.9777, 0.7225], ["O", 0.2436, 0.981, 0.8095], ["O", 0.3461, 0.4813, 0.8613], ["Y", 0.811, 0.1777, 0.7063], ["O", 0.399, 0.1805, 0.958], ["O", 0.8071, 0.6505, 0.6204], ["O", 0.5026, 0.4783, 0.6256], ["Y", 0.6543, 0.1884, 0.6485], ["O", 0.6617, 0.8051, 0.9589], ["O", 0.307, 0.65, 0.9645], ["Y", 0.2189, 0.2566, 0.7677], ["O", 0.4591, 0.5042, 0.9624], ["O", 0.5758, 0.4474, 0.9086], ["O", 0.7908, 0.4095, 0.8378], ["Y", 0.8374, 0.9449, 0.8633], ["O", 0.9445, 0.4861, 0.7414], ["Al", 0.4001, 0.4713, 0.8281], ["O", 0.4353, 0.1409, 0.6667], ["O", 0.9809, 0.1964, 0.6807], ["Y", 0.4043, 0.1659, 0.8273], ["O", 0.2732, 0.3182, 0.8116], ["Y", 0.5861, 0.2702, 0.9296], ["Y", 0.8402, 0.5022, 0.6999], ["Y", 0.3359, 0.2938, 0.6487], ["O", 0.8371, 0.1882, 0.625], ["O", 0.0488, 0.6522, 0.7998], ["O", 0.3252, 0.1587, 0.7495], ["O", 0.3108, 0.1218, 0.6219], ["Y", 0.7042, 0.7206, 0.7032], ["O", 0.6898, 0.4104, 0.9627], ["Y", 0.3764, 0.9502, 0.8835], ["O", 0.4762, 0.9459, 0.9613], ["O", 0.3485, 0.1687, 0.8712], ["O", 0.8972, 0.8288, 0.7906], ["O", 0.3001, 0.6781, 0.732], ["Y", 0.1303, 0.5531, 0.7656], ["O", 0.8179, 0.1465, 0.9592], ["Y", 0.8177, 0.9776, 0.7765], ["O", 0.8269, 0.0171, 0.9055], ["Y", 0.5161, 0.8632, 0.7359], ["O", 0.1298, 0.7949, 0.7461], ["O", 0.7941, 0.628, 0.7272], ["O", 0.7433, 0.5313, 0.7885], ["Y", 0.0271, 0.3673, 0.6507], ["O", 0.8333, 0.3324, 0.6745], ["Al", 0.3185, 0.8013, 0.9484], ["O", 0.316, 0.8509, 0.6648], ["Al", 0.6694, 0.4059, 0.8138], ["O", 0.1569, 0.3476, 0.9628], ["Al", 0.6688, 0.5088, 0.6371], ["O", 0.8407, 0.7187, 0.9096], ["O", 0.6668, 0.8536, 0.6259], ["Y", 0.4514, 0.2015, 0.7115], ["O", 0.087, 0.4615, 0.8458], ["Y", 0.0345, 0.8234, 0.828], ["O", 0.6663, 0.3578, 0.6234], ["O", 0.4912, 0.0029, 0.624], ["Al", 0.34, 0.9945, 0.6409], ["Y", 0.7251, 0.2089, 0.8677], ["O", 0.036, 0.6832, 0.6756], ["O", 0.4994, 0.7064, 0.6936], ["Y", 0.3019, 0.5081, 0.7055], ["Y", 0.0276, 0.846, 0.9352], ["O", 0.705, 0.8979, 0.8171], ["O", 0.0518, 0.0109, 0.8528], ["O", 0.703, 0.5453, 0.6724], ["O", 0.017, 0.1479, 0.7847], ["Y", 0.8016, 0.5636, 0.8779], ["O", 0.1895, 0.5595, 0.6738], ["O", 0.7725, 0.3698, 0.8974], ["O", 0.5457, 0.4383, 0.8308], ["O", 0.1678, 0.925, 0.8974], ["O", 0.8646, 0.1448, 0.8497], ["Y", 0.3633, 0.3664, 0.895], ["Y", 0.042, 0.2702, 0.824], ["Y", 0.8567, 0.0196, 0.6505], ["O", 0.3626, 0.3465, 0.6929], ["O", 0.175, 0.3219, 0.6263], ["O", 0.8741, 0.6972, 0.9648], ["Y", 0.6579, 0.973, 0.9347], ["Al", 0.1789, 0.6819, 0.6453], ["O", 0.0348, 0.5403, 0.625], ["Y", 0.6796, 0.6111, 0.9429], ["O", 0.3238, 0.7779, 0.9129]]}, "definitions": "The barrier for holes is the channel's valence edge less the insulator's, and that for electrons is the insulator's conduction edge less the channel's. By our own rule, the glass's valence edge passes over one filled level for every 20 anions, which in oxides usually puts it 0.2 to 0.7 eV under the highest, and with nitrogen can put it further. Its conduction edge passes over up to as many empty levels that are spread over fewer than ten atoms.", "run_times": ["r²SCAN and HSE06 on the channel's crystal (4 atoms): 11 s on 16 vCPUs (Intel Xeon).", "melt, quench and vibrations of the glass with PET-MAD, 6 runs (100 atoms): 1,628 to 1,835 s each on 4 vCPUs (AMD EPYC, Intel Xeon).", "r²SCAN relaxation of the glass in the DFT code, 6 runs (100 atoms): 88 to 340 s each on 16 vCPUs (AMD EPYC, Intel Xeon).", "levels of the glass in the DFT code, once with HSE06 and twice with dielectric-dependent PBE0, 6 runs (100 atoms): 212 to 380 s each on 16 vCPUs (AMD EPYC, Intel Xeon).", "melt and quench of the insulator on the channel with PET-MAD, 10 runs (287 atoms): 1,288 to 1,955 s each on 16 vCPUs (AMD EPYC).", "r²SCAN relaxation of the stack in the DFT code, 10 runs (377 atoms): 424 to 1,446 s each on 16 vCPUs (AMD EPYC, Intel Xeon)."]}